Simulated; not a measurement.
{"formula": "Ag5Zn2Ga2", "space_group": "P-1", "property": "orbital make-up of the electronic states", "method": {"name": "r²SCAN, with Löwdin's projections of the states", "program": "our DFT code", "known_error": "In our tests on 61 crystals, our DFT code and VASP agreed within 0.05 eV on a centre and 1 point on a share nine times in ten, but another choice of orbitals often changes a share by 10 to 60% of itself, and typically moves a centre by 0.1 eV, or by 0.3 for an early metal's d and 0.7 for a metal's p."}, "notes": ["Our DFT code projects the states on free atoms' orbitals, made orthogonal by Löwdin's method, and our own script averages over energy, so counts and shares are approximate.", "A shell's centre is the mean energy of the middle 80% of its filled states, over all its element's atoms, and its marks are the means around their 10% and 90% points. Its count includes its share of the bonds, so a formally empty shell has one too.", "In our tests against measurement (in arXiv:1505.05245 and arXiv:2007.11150), r²SCAN put the d states of Zn and Cd 1.6 to 3.2 eV too high.", "Energies are from the Fermi level, and states are counted down to −12 eV, or −17 for Zn 3d, Ga 4s and Ga 4p. A shell may have gaps between its marks, so its centre is a mean and needn't be a level. Weight in a distant band can pull a mark far out, and the centre too.", "Densities of states are of both spins, and are converged to about 5%, except beside narrow peaks and in dips. Those at the Fermi level are averaged over about 0.1 eV, so beside a steep edge they take in its tail."], "caution": "Some of these results are doubtful; see the notes after them.", "structure": {"cell": {"a": 4.845, "b": 4.894, "c": 6.616, "alpha": 82.35, "beta": 74.69, "gamma": 78.01}, "sites": [["Ag", "1a", 0, 0, 0], ["Ag", "2i", 0.3191, 0.6758, 0.6602], ["Ag", "2i", 0.4293, 0.8943, 0.2295], ["Zn", "2i", 0.1167, 0.2306, 0.5578], ["Ga", "2i", 0.2255, 0.4459, 0.1158]], "relaxed_in": "r²SCAN", "starting_structure": "a calculated one from the Alexandria database"}, "values": {"filled_shells": {"Ag 4d": {"electrons_per_atom": 9.8, "centre_eV": -5.33, "lower_mark_eV": -6.6, "upper_mark_eV": -4.1}, "Zn 3d": {"electrons_per_atom": 10.0, "centre_eV": -7.84, "lower_mark_eV": -8.1, "upper_mark_eV": -7.2}, "Ga 4s": {"electrons_per_atom": 1.4, "centre_eV": -6.35, "lower_mark_eV": -9.6, "upper_mark_eV": -1.3}, "Ga 4p": {"electrons_per_atom": 2.6, "centre_eV": -3.78, "lower_mark_eV": -7.7, "upper_mark_eV": -0.7}}, "states_at_the_fermi_level_per_eV_per_atom": 0.28, "mean_states_per_eV_per_atom_in_ranges_from_the_fermi_level": {"−1.5 to 0 eV": 0.27, "−0.3 to 0 eV": 0.26, "0 to 0.3 eV": 0.28, "0 to 1.5 eV": 0.28}, "shares_at_the_fermi_level_percent": {"Ga 4p": 30, "Ga 4s": 10, "Ag 4d": 9, "the rest": 50}, "states_at_the_fermi_level_per_eV_per_atom_of_its_element": {"Ag 4d": 0.047, "Zn 3d": 0.006, "Ga 4s": 0.13, "Ga 4p": 0.37}}, "ground_state": {"method": "r²SCAN", "program": "our DFT code", "energy_above_hull_meV_per_atom": 56, "magnetic_order": "none"}, "notes_on_the_results": {"notes": ["Within 1.5 eV of the Fermi level the density of states, per eV and atom and averaged over about 0.1 eV, is highest (0.32) at +1.00 eV. Within 1.5 eV of the Fermi level it is lowest (0.25) at −0.25 eV.", "The rest of the states lies in shells that aren't named, such as most elements' outer s, or in no orbital, as between the atoms. At the Fermi level it is so large that the named shells are a poor description. Most metals' empty p shells aren't projected on, so their neighbours' counts and shares take in part of that weight."]}, "run_times": {"this_property": ["Our DFT code, r²SCAN single point with density of states (9 atoms, 384 k-points, 2,156-point k-mesh for the density of states): 65 s on 16 vCPUs (AMD EPYC)."]}}